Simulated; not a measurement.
{"property": "hyperfine couplings of a paramagnetic defect, as ESR and ENDOR would see them", "host": "bulk hexagonal BN", "formula": "BN", "defect": "B on a site of N", "symbol": "B_N", "charge": -1, "spin_S": "1/2", "method": "Every coupling is calculated by DFT, and not measured, in the plane-wave PAW program VASP 6.6.1 (a patched build), with the tensors as in Szász, Hornos, Marsman and Gali (Phys. Rev. B 88, 075202). Each is under its method's name: the screened hybrid HSE06; DD-PBE0, an unscreened hybrid with a share of 1/ε∞ = 0.262 of exact exchange (with ε∞ from r²SCAN in our DFT code); the meta-GGA r²SCAN; or the GGA PBEsol. With less exact exchange a trapped carrier tends to spread further. The cell has 168 sites, on the measured lattice (Wyckoff, Crystal Structures, volume 1, 1963), with the Γ point alone, a cutoff of 400 eV and the PAW files B and N. The starting structure and the spin came from an earlier search over sites, shapes and spins, in r²SCAN and HSE06 in our DFT code. HSE06 relaxed it at that spin, aiming at forces under 0.05 eV/Å. Each method was then made self-consistent at that one structure and spin, from HSE06's orbitals. The contact term includes VASP's perturbative term for the core's polarisation at B and N, which VASP finds with a GGA's potential in every method. The calculation is scalar-relativistic, with no spin–orbit coupling, and so has no g shift and no orbital term. It has no vibrations either. Nuclear spins, moments and abundances are from EasySpin's table, after Stone (IAEA INDC(NDS)-0658 and 0650).", "lab_check": "For nuclei other than transition-metal guests' own, the method passed its check against 73 measured couplings of 45 centres: HSE06's median error in a coupling's size was 7%, with 65 within 30%. DD-PBE0's was 7%, r²SCAN's 10% and PBEsol's 19%. HSE06's median error in 16 measured quadrupole couplings' sizes was 8%, and 58 of 71 centres had the point group of their source's model. Signs weren't checked, and many of the measured values were read from abstracts or from others' tables. Another 8 measured centres have no finished calculation.", "known_error": "In tests in HSE06 on a few centres, the largest coupling of the atom with the most spin changed by up to 7% in a cell twice as large (5 centres, in SiC, AlN, Si₃N₄ and HfO₂), by up to 3% with a higher cutoff and finer grids (9 centres), and by under 1% when relaxed further (10). In the first two of those tests, weaker couplings changed by up to 11% and 6%. All of those were at the Γ point. For five more centres in smaller cells of InGaZnO₄, In₂O₃ and ZnO, three of them at a mean-value point, the higher cutoff and finer grids changed none by over 4%. In narrower gaps the spin reaches further, and the errors are larger: for Se⁺ in Si, in PBEsol, 512 sites on a mesh changed the nearest Si's coupling by about 20%, and a weaker one by over a factor of two. Each PAW file was tested on a few small radicals or free ions, against all-electron X2C in PySCF in the same functional, with the coupling's operator by our own code. Each isotope below has VASP's error in a for the worst test with s-like spin, and for the worst with pure p or d spin, whose a comes from polarisation alone, where there was such a test. Those errors are percentages of the all-electron HSE06 value, and a positive one lies on the side away from zero. With p or d spin, much of r²SCAN's and PBEsol's difference from HSE06 in a is this error in the core's treatment, so b and the atoms' spins compare the functionals more fairly. The field gradients weren't tested in that way. Quadrupole couplings of B, Zn, Ga, Ge and In may be somewhat off. Searching 61 defects again, with three times the random moves, found a lower state at 7 of their 183 stable charges (4%).", "definitions": "Couplings are for H = S·A·I, with the state's whole spin S, and include the sign of the isotope's magnetic moment. The isotropic part a is the contact term. The axial part b is half of the dipolar principal value of largest size, so an axial tensor has a + 2b along its axis and a − b across it. At g = 2, 28.0 MHz splits a line by 1 mT. Vzz is the electric field gradient's principal value of largest size, and η is |Vxx − Vyy|/|Vzz|. In the methods other than HSE06, b and Vzz are from the principal values whose axes lie nearest to HSE06's. An atom's spin is the net spin, in electrons, of all the space that is nearer to it than to any other atom, so a vacancy's is shared among its neighbours. The parts by angular momentum are those within its PAW sphere, which misses much of a diffuse orbital and can take in some of a neighbour's. Places are in Å from the defect's middle. They and the axes are in the Cartesian frame of the primitive cell below. A small v is a vacancy.", "structure_in_HSE06": {"in_words": "One B lies 0.49 Å from a 3-fold site of N, with 3 B at 1.57 Å.", "atoms_as_element_x_y_z_spin": ["B 0.00 0.00 0.00 0.44", "B 0.00 -1.54 0.30 0.10", "B 1.34 0.77 0.30 0.10", "B -1.34 0.77 0.31 0.10"]}, "spin_on_all_atoms_by_element": {"HSE06": {"B": 0.83, "N": 0.17}, "DD-PBE0": {"B": 0.84, "N": 0.16}, "r²SCAN": {"B": 0.82, "N": 0.18}, "PBEsol": {"B": 0.82, "N": 0.18}}, "isotopes": {"¹¹B": {"I": "3/2", "γ/2π_MHz/T": 13.663, "Q_barn": 0.04059, "natural_abundance_percent": 80.1, "tests_on_radicals": {"with s-like spin": {"all_electron_a_in_HSE06_MHz": 375, "VASP's_error_percent": {"HSE06": 1, "r²SCAN": 2, "PBEsol": 4}}, "with pure p spin": {"all_electron_a_in_HSE06_MHz": -22.0, "VASP's_error_percent": {"HSE06": 99, "r²SCAN": -81, "PBEsol": 5}}, "VASP's_error_in_b_in_HSE06_percent": 2}}, "¹⁴N": {"I": "1", "γ/2π_MHz/T": 3.078, "Q_barn": 0.02044, "natural_abundance_percent": 99.632, "tests_on_radicals": {"with s-like spin": {"all_electron_a_in_HSE06_MHz": 127, "VASP's_error_percent": {"HSE06": 2, "r²SCAN": 13, "PBEsol": 5}}, "with pure p spin": {"all_electron_a_in_HSE06_MHz": 26.2, "VASP's_error_percent": {"HSE06": 6, "r²SCAN": 67, "PBEsol": 22}}, "VASP's_error_in_b_in_HSE06_percent": 3}}}, "about_the_shells": "No symmetry was imposed on the runs. The approximate point group has those of the crystal's operations that keep the nearby atoms within 0.07 Å (0.2 Å in a flexible network, if its bonds match), and the main spins and their couplings within 15%, in HSE06 or on a mesh if one was run. Spins and tensors are averaged over it, since the supercell and its k-point often have less symmetry than the defect. Where they split like nuclei by more than that, the group found is too low. A shell is the nuclei of one element that lie about as far from the defect's middle and whose principal values match within about 5% of the largest, by symmetry or by chance. Its values are their mean, and its place, neighbours and axis are those of one of them. Only the defect's own atoms, those with the most spin and the most strongly coupled are given, and none that lies nearly as close to the defect's image in the next cell. The values are for one frozen structure, whose spin can be gathered on fewer atoms than ESR finds. A real centre that hops or tunnels between like distortions shows their average, and one on another of the host's sites may differ.", "approximate_point_group": "C3v", "shells": [{"nucleus": "¹¹B", "count": 1, "role": "the defect's own and the one with the most spin in HSE06", "place_Å": "0.00 0.00 0.00", "neighbours": "3 B at 1.57 Å", "spin_on_each_atom": {"HSE06": 0.435, "DD-PBE0": 0.438, "r²SCAN": 0.437, "PBEsol": 0.394}, "spin_in_its_sphere_in_HSE06": {"s": 0.013, "p": 0.195}, "isotropic_a_MHz": {"HSE06": 25.7, "DD-PBE0": 25.2, "r²SCAN": 42.2, "PBEsol": 29.6}, "core's_part_of_a_in_HSE06_MHz": -29.1, "axial_b_MHz": {"HSE06": 24.4, "DD-PBE0": 24.5, "r²SCAN": 25.3, "PBEsol": 22.0}, "principal_values_in_HSE06_MHz": [74.4, 1.33, 1.33], "axis_of_b_in_HSE06": "0.00 0.00 1.00", "quadrupole_coupling_eQVzz/h_MHz": {"HSE06": 4.54, "DD-PBE0": 4.52, "r²SCAN": 4.44, "PBEsol": 4.62}, "η_in_HSE06": 0.0}, {"nucleus": "¹¹B", "count": 3, "place_Å": "0.00 -1.54 0.30", "from_the_nearest_atom_with_the_most_spin_Å": 1.57, "neighbours": "2 N at 1.46 Å and 1 B at 1.57 Å", "spin_on_each_atom": {"HSE06": 0.097, "DD-PBE0": 0.097, "r²SCAN": 0.091, "PBEsol": 0.096}, "spin_in_its_sphere_in_HSE06": {"s": -0.001, "p": 0.035}, "isotropic_a_MHz": {"HSE06": -13.8, "DD-PBE0": -13.8, "r²SCAN": -13.3, "PBEsol": -10.6}, "core's_part_of_a_in_HSE06_MHz": -6.03, "axial_b_MHz": {"HSE06": 5.63, "DD-PBE0": 5.61, "r²SCAN": 5.44, "PBEsol": 5.55}, "principal_values_in_HSE06_MHz": [-20.5, -18.5, -2.58], "axis_of_b_in_HSE06": "0.00 0.35 0.94", "quadrupole_coupling_eQVzz/h_MHz": {"HSE06": 4.42, "DD-PBE0": 4.44, "r²SCAN": 4.44, "PBEsol": 4.17}, "η_in_HSE06": 0.63}, {"nucleus": "¹⁴N", "count": 3, "place_Å": "-0.01 -1.47 -2.92", "from_the_nearest_atom_with_the_most_spin_Å": 3.27, "neighbours": "3 B at 1.44 to 1.45 Å", "spin_on_each_atom": {"HSE06": 0.019, "DD-PBE0": 0.019, "r²SCAN": 0.02, "PBEsol": 0.019}, "spin_in_its_sphere_in_HSE06": {"s": 0.001, "p": 0.01}, "isotropic_a_MHz": {"HSE06": 3.96, "DD-PBE0": 3.99, "r²SCAN": 4.57, "PBEsol": 3.58}, "core's_part_of_a_in_HSE06_MHz": -0.74, "axial_b_MHz": {"HSE06": 0.9, "DD-PBE0": 0.91, "r²SCAN": 1.01, "PBEsol": 0.88}, "principal_values_in_HSE06_MHz": [5.76, 3.09, 3.03], "axis_of_b_in_HSE06": "0.00 0.29 0.96", "quadrupole_coupling_eQVzz/h_MHz": {"HSE06": -0.17, "DD-PBE0": -0.18, "r²SCAN": -0.12, "PBEsol": 0.1}, "η_in_HSE06": 0.01}, {"nucleus": "¹¹B", "count": 1, "place_Å": "-0.01 -0.02 -2.87", "from_the_nearest_atom_with_the_most_spin_Å": 2.87, "neighbours": "3 N at 1.45 Å", "spin_on_each_atom": {"HSE06": 0.021, "DD-PBE0": 0.02, "r²SCAN": 0.018, "PBEsol": 0.021}, "spin_in_its_sphere_in_HSE06": {"p": -0.002}, "isotropic_a_MHz": {"HSE06": -1.64, "DD-PBE0": -1.65, "r²SCAN": -1.41, "PBEsol": -0.93}, "core's_part_of_a_in_HSE06_MHz": 0.34, "axial_b_MHz": {"HSE06": 0.84, "DD-PBE0": 0.82, "r²SCAN": 0.76, "PBEsol": 0.88}, "principal_values_in_HSE06_MHz": [-2.48, -2.48, 0.04], "axis_of_b_in_HSE06": "0.00 0.00 1.00", "quadrupole_coupling_eQVzz/h_MHz": {"HSE06": 3.74, "DD-PBE0": 3.76, "r²SCAN": 3.77, "PBEsol": 3.47}, "η_in_HSE06": 0.0}, {"nucleus": "¹¹B", "count": 3, "place_Å": "-2.51 -1.45 0.47", "from_the_nearest_atom_with_the_most_spin_Å": 2.93, "neighbours": "3 N at 1.46 Å", "spin_on_each_atom": {"HSE06": 0.015, "DD-PBE0": 0.015, "r²SCAN": 0.014, "PBEsol": 0.018}, "spin_in_its_sphere_in_HSE06": {"p": 0.009}, "isotropic_a_MHz": {"HSE06": 0.59, "DD-PBE0": 0.62, "r²SCAN": 0.87, "PBEsol": 0.71}, "core's_part_of_a_in_HSE06_MHz": -1.68, "axial_b_MHz": {"HSE06": 0.86, "DD-PBE0": 0.85, "r²SCAN": 0.81, "PBEsol": 1.14}, "principal_values_in_HSE06_MHz": [2.31, -0.94, 0.4], "axis_of_b_in_HSE06": "0.09 0.05 0.99", "quadrupole_coupling_eQVzz/h_MHz": {"HSE06": 3.72, "DD-PBE0": 3.74, "r²SCAN": 3.74, "PBEsol": 3.45}, "η_in_HSE06": 0.14}, {"nucleus": "¹⁴N", "count": 6, "place_Å": "-1.28 -2.23 0.47", "from_the_nearest_atom_with_the_most_spin_Å": 2.61, "neighbours": "3 B at 1.42 to 1.46 Å", "spin_on_each_atom": {"HSE06": 0.011, "DD-PBE0": 0.011, "r²SCAN": 0.013, "PBEsol": 0.012}, "spin_in_its_sphere_in_HSE06": {"p": 0.005}, "isotropic_a_MHz": {"HSE06": -0.47, "DD-PBE0": -0.47, "r²SCAN": 0.32, "PBEsol": -0.85}, "core's_part_of_a_in_HSE06_MHz": -0.46, "axial_b_MHz": {"HSE06": 0.52, "DD-PBE0": 0.52, "r²SCAN": 0.61, "PBEsol": 0.57}, "principal_values_in_HSE06_MHz": [-1.22, -0.75, 0.56], "axis_of_b_in_HSE06": "0.13 0.21 0.97", "quadrupole_coupling_eQVzz/h_MHz": {"HSE06": -0.71, "DD-PBE0": -0.71, "r²SCAN": -0.76, "PBEsol": -0.81}, "η_in_HSE06": 0.42}, {"nucleus": "¹⁴N", "count": 3, "place_Å": "-0.01 -1.47 3.80", "from_the_nearest_atom_with_the_most_spin_Å": 4.08, "neighbours": "3 B at 1.44 to 1.45 Å", "spin_on_each_atom": {"HSE06": 0.004, "DD-PBE0": 0.004, "r²SCAN": 0.004, "PBEsol": 0.004}, "spin_in_its_sphere_in_HSE06": {"p": 0.002}, "isotropic_a_MHz": {"HSE06": 0.4, "DD-PBE0": 0.4, "r²SCAN": 0.49, "PBEsol": 0.32}, "core's_part_of_a_in_HSE06_MHz": -0.14, "axial_b_MHz": {"HSE06": 0.22, "DD-PBE0": 0.22, "r²SCAN": 0.25, "PBEsol": 0.21}, "principal_values_in_HSE06_MHz": [0.83, 0.18, 0.17], "axis_of_b_in_HSE06": "0.00 -0.30 0.95", "quadrupole_coupling_eQVzz/h_MHz": {"HSE06": -0.14, "DD-PBE0": -0.15, "r²SCAN": -0.07, "PBEsol": 0.1}, "η_in_HSE06": 0.03}], "agreement_between_methods": {"about": "Each is against HSE06. The overlap is 1 − Σ|s − s′|/Σ(|s| + |s′|) over all atoms, and is 1 where their spins are the same. The counts and the mean are over the shells above that have a principal value of 5 MHz or more in HSE06, and the mean is of the changes' sizes, in the principal value whose axis lies nearest to that of HSE06's largest. DD-PBE0 has nearly HSE06's share of exact exchange in this host, so their agreement is little test.", "DD-PBE0": {"overlap_of_the_atoms'_spins": 1.0, "shells_with_the_same_sign_of_a": "3 of 3", "same_strongest_shell": true, "mean_change_in_the_largest_principal_value_percent": 0}, "r²SCAN": {"overlap_of_the_atoms'_spins": 0.98, "shells_with_the_same_sign_of_a": "3 of 3", "same_strongest_shell": true, "mean_change_in_the_largest_principal_value_percent": 14}, "PBEsol": {"overlap_of_the_atoms'_spins": 0.95, "shells_with_the_same_sign_of_a": "3 of 3", "same_strongest_shell": true, "mean_change_in_the_largest_principal_value_percent": 8}}, "host_crystal": {"space_group": "P6_3/mmc", "primitive_cell_Å": ["2.5040 0.0000 0.0000", "-1.2520 2.1685 0.0000", "0.0000 0.0000 6.6610"], "supercell_matrix": [[-2, 3, -1], [-2, 3, 1], [5, 3, -1]], "nearest_image_Å": 12.8}, "run_times": ["a rough start in PBEsol or PBEsol+U, an HSE06 relaxation, and the couplings in HSE06 and then in the three other methods, in VASP (168 atoms): 3,124 s on 16 vCPUs (AMD EPYC)."]}